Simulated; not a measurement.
{"formula": "NiRh5Ga6", "space_group": "C2/m", "property": "optical response and colour of a metal", "method": {"name": "r²SCAN", "program": "dft", "known_error": "In our tests on 21 metals, its reflectance near 633 nm missed the measured one by 4 percentage points in the median, but by 19 to 28 in copper, TiN and AuAl₂, and in an earlier test by 38 in VN."}, "notes": ["The spectrum is that of independent particles, without local fields or spin–orbit coupling. The free electrons' damping isn't calculated, but taken as 0.1 eV. The transitions between bands are smeared by 0.1 eV, and their lifetimes, which would smooth peaks and dips, are left out.", "A reflectance is a flat surface's at normal incidence, and the colour is that of its mirror reflection in daylight. They and ε are means over polarisations. The film is free-standing and has that mean ε, and the sunlight is AM1.5G. The sphere is far smaller than the wavelength, and a value for a range is a mean over photon energy.", "The lowest plasmon is taken as the first energy at which ε₁ rises through zero with an ε₂ under 2, or under 5 if that zero is sharp. The strongest peak of energy loss can lie far higher. Over 8 eV ε₁ often grazes zero, so the plasmon can be many eV wide, and another zero could have counted. Its energy hasn't been tested against measurement."], "values": {"unscreened_plasma_energy_of_free_electrons_eV": 4.74, "least_unscreened_plasma_energy_over_polarisations_eV": 4.13, "polarisation_of_plasmon_and_onset": "in the direction in which the crystal conducts best", "lowest_plasmon_eV": 19.14, "interband_onset_eV": null, "reflectance_percent": {"450 nm": 47, "550 nm": 45, "633 nm": 47, "650 nm": 48}, "permittivity_at_633_nm": {"ε1": 1.5, "ε2": 13}, "interband_ε2": {"0.5 eV": 65, "0.75 eV": 35, "1 eV": 21, "1.25 eV": 18, "1.5 eV": 15, "2 eV": 13, "3 eV": 12, "5 eV": 5.3}, "colour_CIELAB": {"L*": 73, "a*": 1, "b*": -1, "C*": 2}, "sunlight_absorbed_by_an_opaque_piece_percent": 44, "daylight_through_a_10_nm_film_percent": 31, "width_of_hyperbolic_range_eV": 0.0, "absorption_of_a_small_sphere_in_water_um2_per_um3": {"400 to 700 nm": 17, "700 to 1350 nm": 6.9}, "mean_interband_ε2_from_800_to_2500_nm": 28}, "structure": {"cell": {"a": 13.207, "b": 5.826, "c": 4.292, "beta": 104.31}, "sites": [["Ni", "2a", 0, 0, 0], ["Rh", "2b", 0, 0.5, 0], ["Rh", "4i", 0.167, 0, 0.6881], ["Rh", "4i", 0.3339, 0, 0.3365], ["Ga", "4h", 0, 0.243, 0.5], ["Ga", "8j", 0.1646, 0.2467, 0.173]], "relaxed_in": "r²SCAN", "starting_structure": "a calculated one from the Alexandria database"}, "ground_state": {"method": "r²SCAN", "program": "dft", "energy_above_hull_meV_per_atom": 27, "magnetic_order": "none"}, "notes_on_the_results": {"notes": ["The free electrons' plasma energy is 4.74 eV (5.5 at 24° from c, 4.5 along b and 4.1 at 10° from a). The plasmon is given for light polarised in the direction in which the crystal conducts best. That polarisation's ε₁ first rises through zero at 2.16 eV, but with an ε₂ of 11 that is too damped to count as a plasmon. The lowest zero that is sharp, or has little loss, is the plasmon at 19.14 eV.", "Up to 8 eV, the mean ε₂ of the transitions between bands has local peaks of 11 at 6.0 eV and 11 at 7.0 eV. For light polarised in the direction in which the crystal conducts best, the ε₂ of the transitions between bands is already over 1 at 0.3 eV, the lowest energy that is looked at, so no onset is given. A clear window, in which it stays under 1 just above the plasmon, is looked for only where the plasmon lies under 5 eV.", "At 633 nm, by axis, ε is −4.4 + 10i at 43° from c, 4.0 + 14i along b and 5.0 + 15i at 29° from a. Depending on the polarisation, the reflectance runs from 44 to 53%, a contrast of 10 points by the unrounded values.", "Between 0.5 and 5 eV, a small sphere of it in water absorbs with its most prominent peak at 4.28 eV, where its cross-section for each volume is 47 μm² per μm³ and ε is 1.0 + 6.2i for the polarisation that absorbs most. The sphere's plasmon needs ε₁ near −3.5 and a small ε₂.", "From 2.47 eV to 3.51 eV, ε₁ is negative for one polarisation and positive for another, and that is the widest of several such stretches. But to count as hyperbolic it has to be larger in size than ε₂ in both, and no such range is 0.05 eV wide. Within that stretch it comes nearest at 2.71 eV, where ε is −2.0 + 12i at 36° from c and 2.4 + 14i at 22° from a."]}, "run_times": {"this_property": ["r²SCAN single point with independent-particle optics (12 atoms, 400 k-points, 200-point k-mesh for the optics, 174 bands, k·p interpolation between the k-points): 84 s on 16 vCPUs (AMD EPYC)."]}}